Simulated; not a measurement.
{"formula": "TlS", "space_group": "I4/mcm", "property": "an insulator's gap by self-consistent GW, with excitons in the screening", "method": {"name": "QSGW with the vertex, starting from the crystal as relaxed in r²SCAN+rVV10", "program": "VASP 6.6.1; our DFT code", "as_run": ["QSGW with the vertex, by VASP on top of our DFT code's G₀W₀, on the structure that r²SCAN+rVV10 relaxed in our DFT code, without spin–orbit coupling or phonons. Starting from HSE06, the levels and orbitals are iterated in both G and the screening, first plainly and then with the attraction between electrons and holes in the screening."], "by_quantity": ["band gap, least direct gap: QSGW with the vertex"], "in_general": "Quasiparticle self-consistent GW, with a vertex that adds the attraction between electrons and holes to its screening, and so removes most of plain QSGW's excess. A like method missed measured gaps by 0.3 eV on average over 101 crystals (Großmann and colleagues, 2025). Spin–orbit coupling and phonons, which both narrow gaps, are left out. Our DFT code calculates the first step and VASP the further cycles. Our own scripts extrapolate the first step in plane waves and k-points, add the cycles' change, corrected for their coarse mesh, and interpolate onto denser bands.", "caveats": ["The vertex's step is from 8 k-points, with 38 filled bands and 32 empty ones. The numerical error is about ±0.16 eV, its largest part from the vertex's bands and cycles."]}, "notes": ["QSGW with the vertex, by VASP on top of our DFT code's G₀W₀, on the structure that r²SCAN+rVV10 relaxed in our DFT code, without spin–orbit coupling or phonons. Starting from HSE06, the levels and orbitals are iterated in both G and the screening, first plainly and then with the attraction between electrons and holes in the screening.", "The attraction between electrons and holes makes the electrons screen more strongly, and that is what narrows the gap."], "structure": {"cell": {"a": 7.761, "c": 6.855}, "sites": [["Tl", "4a", 0, 0, 0.25], ["Tl", "4b", 0, 0.5, 0.25], ["S", "8h", 0.1745, 0.6745, 0]], "relaxed_in": "r²SCAN+rVV10", "starting_structure": "a measured one from the Crystallography Open Database"}, "values": {"band_gap_by_QSGW_with_the_vertex_in_eV": 1.48, "least_direct_gap_by_QSGW_with_the_vertex_in_eV": 2.02}, "notes_on_the_results": {"notes": ["Band gap by QSGW with the vertex: 1.48 eV, indirect, from the zone-boundary point k = (1, 0, 0) to a point near k = (0.5, 0.5, 0.26). The least direct gap is 2.02 eV, at the zone-boundary point k = (1, 0, 0). Here k is in the reciprocal axes of the conventional cell.", "Between the two edge states HSE06 gives a gap of 1.07 eV, one step of GW from it gives 1.51, QSGW gives 1.66 and QSGW with the vertex gives 1.48.", "Spin–orbit coupling narrows r²SCAN's gap by 0.02 eV, which isn't included."], "on_the_method": {"uncertainty_of_the_calculation": {"band gap": "0.16 eV"}}}, "run_times": {"this_calculation": ["Our DFT code, G₀W₀@HSE06 quasiparticle energies with their ground state (8 atoms, 32 k-points, 507 bands, 100 eV screening cutoff): 13 min on 4 vCPUs (Intel Xeon).", "Our DFT code, G₀W₀@HSE06 quasiparticle energies with their ground state (8 atoms, 4×4×4 k-mesh, 507 bands, 100 eV screening cutoff): 6.2 min on 16 vCPUs (AMD EPYC).", "Our DFT code, G₀W₀@r²SCAN quasiparticle energies with their ground state, 4 runs (8 atoms, 4 k-points): from 47 s (507 bands, 100 eV screening cutoff) to 14 min (2,019 bands, 260 eV screening cutoff) on 4 vCPUs (Intel Xeon), summing to 21 min.", "Our DFT code, r²SCAN+rVV10 single point with band energies (8 atoms, 5×5×5 k-mesh, bands at 8 k-points): 14 s on 4 vCPUs (Intel Xeon).", "Our DFT code, r²SCAN single point, 2 runs (8 atoms): 4 s (45 k-points) and 8 s (192 k-points) on 4 vCPUs (Intel Xeon).", "Our DFT code, r²SCAN single point with band energies, 5 runs (8 atoms, 5×5×5 k-mesh): from 9 s (bands at 2 k-points) to 15 s (bands at 12 k-points) on 4 vCPUs (Intel Xeon), summing to 60 s.", "Our DFT code, r²SCAN+SOC single point with band energies (8 atoms, 72 k-points, with a search for the band edges over many further k-points): 28 s on 16 vCPUs (AMD EPYC)."]}}